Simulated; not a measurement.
{"formula": "LaPdIn2", "space_group": "Cmcm", "property": "surface energy and work function", "of": {"face": "(0 2 1)", "termination": "La, with In at 0.75 Å beneath it as cut"}, "method": {"name": "r²SCAN on a slab", "program": "dft", "known_error": "In our r²SCAN tests, work functions were 0.2 eV too low on average and up to 0.7 (37 faces of 16 crystals), and five elements' mean surface energies within 21% of measurement; compounds' are untested."}, "notes": ["The surface stress is rough: in our test on one face of a metal, it went from 0.8 to 1.9 N/m with the mesh and the thickness.", "The cut breaks 18.4 La–In (3.33 to 3.42 Å), 9.2 La–Pd (3.33 Å), 6.9 In–In (3.14 to 3.42 Å) and 4.6 Pd–In (2.81 Å) bonds per nm², for the two new faces together.", "The slab is bare and stoichiometric. A learned potential (PET-OMat) chose its cut and starting positions, from which r²SCAN relaxed it. A reconstruction may have been missed, and no other thickness was tried."], "caution": "The crystal's structure or ground state is in some doubt; see the notes after the results.", "structure": {"cell": {"a": 4.679, "b": 10.833, "c": 7.528}, "sites": [["La", "4c", 0, 0.0755, 0.25], ["Pd", "4c", 0, 0.7941, 0.25], ["In", "8f", 0, 0.3596, 0.0512]], "relaxed_in": "r²SCAN", "starting_structure": "a measured one from the Crystallography Open Database", "slab": {"atoms": 24, "thickness_A": 13.2, "surface_cell": {"a": 4.68, "b": 9.56, "gamma": 75.8}}}, "values": {"surface_energy_J_per_m2": 0.88, "work_function_eV": 3.41, "tensile_surface_stress_averaged_over_directions_N_per_m": 1.3, "outer_atoms_move_out_from_slab_middle_A": {"La": -0.27}}, "ground_state": {"method": "r²SCAN", "program": "dft", "energy_above_hull_meV_per_atom": 4, "magnetic_order": "none"}, "notes_on_the_results": {"notes": ["The remaining notes are on the crystal's structure and ground state.", "Learned potentials relaxed some other structures of this formula and put them higher, and DFT didn't calculate them, so one may still be lower."]}, "run_times": {"this_property": ["The learned potential PET-OMat, first guess at the structure, which DFT may not use (8 atoms): 8 s on 4 vCPUs (AMD EPYC).", "The learned potential PET-OMat, screening and relaxations of candidate slabs, 3 runs (at most 112 atoms): from 46 s (1 face) to 4.1 min (13 faces) on 16 vCPUs (AMD EPYC), summing to 5.8 min.", "r²SCAN relaxation in a fixed cell, 5 runs (cell with vacuum): from 29 s (16 atoms, 64 k-points, 5 steps) to 1.9 min (32 atoms, 35 k-points, 6 steps) on 16 vCPUs (AMD EPYC), summing to 4.8 min.", "r²SCAN single point, 9 runs: from 18 s (8 atoms, 1,296 k-points) to 2.1 min (32 atoms, 70 k-points, cell with vacuum) on 16 vCPUs (AMD EPYC), summing to 6.6 min.", "Together these used 4.6 vCPU-hours.", "These runs were for 5 cuts of its faces together."]}}